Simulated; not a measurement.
{"material": "Rh on InGaAs₂(001)", "family": "semiconductors under one contact", "design": {"semiconductor": "InGaAs2", "face": "(001)", "contact": "Rh"}, "name": "Rh on InGaAs₂(001)", "semiconductor": "InGaAs2", "semiconductor_face": "(001)", "contact": "Rh", "contact_structure": "fcc", "contact_space_group": "Fm-3m", "spin": "none, so any magnetic order is left out", "terminating_element": null, "segregated_element": null, "method": "Periodic cells of alternating semiconductor and contact, each with two interfaces and its own orientation of the contact, which takes the strain. The learned potential PET-MAD chose each cell's endings and arrangement. Our DFT code then relaxed all but the semiconductor's middle in r²SCAN (PAW, 480 eV). A barrier joins r²SCAN's Fermi level to the bulk's HSE06 band edges through the electrostatic potential in that middle, with spin–orbit coupling in the valence edge. It and the interface energy are means of the cell's two interfaces. The interface energy is against the bulk semiconductor and the strained contact, whose strain energy is the learned potential's, at the chemical potentials given, which are in the middle of any range that is left free, and against the pure element for any added atoms. That with no reservoir has each cell at the potentials that favour it least, of those that the two crystals allow with the difference between the two mixed elements held as given. A relaxation has settled once its forces are under 0.12 eV/Å and the next step promises under 0.03 eV, or once they are under 0.35 eV/Å and two steps have gained under 0.03 eV.", "check_against_measurements": {"summary": "The calculated electron barriers were compared with 84 published values, for cleanly laid metals and a few silicides on 16 semiconductors, and their difference between two semiconductors under one contact was 0.42 eV off (root mean square), or 0.38 eV without two partly finished cases. Diamond, SiC, GaN and ZnO were then set aside, as their barriers had been 0.6 to 1.2 eV off in separate checks of changing the contact, and on the other eleven it was 0.30 eV off, against 0.58 eV for predicting none, with barriers that were 0.16 eV too low on average, and nearly 0.4 eV on ZnS, ZnTe and CdTe. The difference between two contacts on one III–V crystal was worse than predicting none, and so was that between two nitrides or other such compounds on Si or Ge. On Ge, counting a later comparison, six of the seven contacts that were calculated under 0.35 eV measure 0.49 to 0.60. The ordered alloys, InAs, GaSb, AlSb, AlP, BP, BAs, BeTe, CdSe, the polar faces of CdS, compound contacts on any of these but Si and Ge, hole barriers, interface energies and the effect of changing the face are unchecked.", "properties": {"electron barrier": {"bar": "missed, with an error in a change of 0.42 eV, against a bar of 0.40 and 1.50 for predicting no change, once two partly finished cases are counted", "least_change_taken_as_resolved": "0.45 eV"}}, "failed": {"a barrier's change between two contacts on one III–V crystal": "an error in a change of 0.22 eV, against a bar of 0.40 and 0.17 for predicting no change", "a barrier's change between two nitrides or other such compounds on Si or Ge": "an error in a change of 0.36 eV, against a bar of 0.40 and 0.26 for predicting no change"}}, "notes": ["arsenic's chemical potential is against its layers as r²SCAN relaxed them, which lie much further apart than in grey arsenic", "every interface is clean and at 0 K; the search lets the outer 3 to 4 Å of each crystal mix, which for a reactive metal can take up most or all of the contact, as that may be only 11 Å thick", "the search is short and can miss the lowest arrangement, and the barriers have no image lowering or band bending", "the k-mesh is shifted to leave out the zone's centre, so states at a band's very edge aren't sampled; a negative barrier means that the Fermi level lies in the band, and its size is rough", "VASP supplied the band edges' small steps from the k-mesh to the true extrema, and the spin–orbit shift", "the two mixed elements' chemical potentials differ as the energies of formation of InAs and GaAs do, or as nearly as the contact allows", "InGaAs₂ is an ordered crystal, which stands for the alloy with equal parts"], "caution": "Some of these results are doubtful; see the notes after them.", "electron_barrier_eV": 0.08, "hole_barrier_eV": 0.44, "hse06_band_gap_eV": 0.52, "interface_energy_J_per_m2": 0.09, "interface_energy_with_no_reservoir_J_per_m2": 0.2, "values_are": "means over the cells", "cells_without_a_result": 0, "barrier_standard_error_eV": 0.08, "barrier_standard_error_is": "from the 0.14 eV by which such a contact's cells usually scatter", "chemical_potentials_against_the_elements_eV": {"In": -0.36, "Ga": -0.49, "As": -0.36, "Rh": 0.0}, "cells": [{"contact_face": "(100)", "contact_strains_percent": [3.1, 3.1], "area_angstrom2": 69.0, "formula": "As36Ga17In18Rh60", "electron_barrier_eV": 0.06, "hole_barrier_eV": 0.46, "interface_energy_J_per_m2": 0.04, "rough_electron_barriers_at_the_semiconductors_upper_and_lower_faces_from_the_field_in_its_middle_eV": [-0.04, 0.16], "depth_of_the_deepest_atom_whose_bonding_differs_from_the_bulks_angstrom": 4.3, "k_mesh": [4, 4, 1], "largest_force_eV_per_angstrom": 0.107, "relaxation_settled": true, "thickest_mixed_layer_angstrom": 3.5, "contact_atoms": 60, "contact_atoms_over_3.6_angstrom_from_the_semiconductors": 23, "structure_from_the_learned_potential": {"lattice_angstrom": [[8.308, 0.0, 0.0], [0.0, 8.308, 0.0], [-4.229, 1.72, 37.436]], "species": ["Rh", "Rh", "Rh", "Rh", "Rh", "Rh", "Rh", "Rh", "Rh", "As", "As", "Rh", "Rh", "Rh", "Rh", "As", "Rh", "Rh", "Rh", "Ga", "Rh", "As", "In", "In", "In", "In", "As", "As", "As", "As", "Ga", "Ga", "Ga", "Ga", "As", "As", "As", "As", "In", "In", "In", "In", "As", "As", "As", "As", "Ga", "Ga", "Ga", "Ga", "As", "As", "As", "As", "In", "In", "In", "In", "As", "As", "As", "As", "Ga", "Ga", "Ga", "Ga", "As", "As", "As", "As", "In", "In", "In", "In", "As", "As", "As", "As", "Rh", "Ga", "Ga", "Rh", "Ga", "Ga", "Rh", "Rh", "Rh", "Rh", "As", "Rh", "In", "In", "As", "As", "As", "Rh", "Rh", "Rh", "Rh", "Rh", "Rh", "Rh", "Rh", "Rh", "Rh", "Rh", "Rh", "Rh", "Rh", "Rh", "Rh", "Rh", "Rh", "Rh", "Rh", "Rh", "Rh", "Rh", "Rh", "Rh", "Rh", "Rh", "Rh", "Rh", "Rh", "Rh", "Rh", "Rh", "Rh", "Rh", "Rh"], "cartesian_positions_angstrom": [[2.792, 7.951, -15.085], [8.312, 2.417, -14.979], [5.593, 2.391, -14.964], [2.74, 2.38, -14.995], [2.755, 5.196, -14.954], [5.612, 5.205, -14.912], [5.557, 7.951, -14.864], [8.341, 5.267, -14.892], [8.293, 8.011, -14.869], [4.156, 3.672, -13.533], [8.328, 3.805, -12.961], [7.003, 6.615, -12.904], [1.426, 6.691, -12.899], [6.938, 1.478, -12.835], [1.314, 1.544, -12.774], [3.128, 0.058, -12.814], [4.216, 6.2, -12.82], [6.125, 4.127, -12.267], [2.219, 4.193, -12.263], [5.448, 8.161, -11.892], [4.154, 1.965, -11.792], [8.348, 8.186, -11.582], [2.103, 5.943, -10.323], [6.253, 5.806, -10.27], [6.359, 2.452, -10.236], [1.97, 2.492, -10.232], [4.158, 2.079, -8.734], [4.161, 6.243, -8.701], [0.024, 6.186, -8.661], [8.32, 2.118, -8.568], [0.001, -0.039, -7.3], [8.312, 4.185, -7.208], [4.16, 0.008, -7.328], [4.146, 4.169, -7.322], [6.23, 8.308, -5.938], [6.206, 4.157, -5.913], [2.086, -0.003, -5.94], [2.101, 4.155, -5.907], [6.231, 6.231, -4.323], [6.231, 2.077, -4.323], [2.077, 6.231, -4.323], [2.077, 2.077, -4.323], [0.0, 6.231, -2.726], [8.308, 2.077, -2.726], [4.154, 6.231, -2.726], [4.154, 2.077, -2.726], [0.0, 0.0, -1.363], [8.308, 4.154, -1.363], [4.154, 0.0, -1.363], [4.154, 4.154, -1.363], [6.231, 8.308, 0.0], [6.231, 4.154, 0.0], [2.077, 0.0, 0.0], [2.077, 4.154, 0.0], [6.231, 6.231, 1.597], [6.231, 2.077, 1.597], [2.077, 6.231, 1.597], [2.077, 2.077, 1.597], [0.0, 6.231, 3.195], [8.308, 2.077, 3.195], [4.154, 6.231, 3.195], [4.154, 2.077, 3.195], [0.0, 0.0, 4.557], [8.308, 4.154, 4.557], [4.154, 0.0, 4.557], [4.154, 4.154, 4.557], [6.242, 8.323, 5.924], [6.254, 4.098, 5.962], [2.062, -0.011, 5.931], [2.062, 4.142, 5.934], [1.963, 6.215, 7.51], [6.398, 6.227, 7.471], [2.03, 2.064, 7.55], [6.293, 2.024, 7.609], [4.146, 1.991, 9.086], [4.462, 6.434, 9.406], [8.328, 2.137, 9.356], [8.055, 6.409, 9.588], [2.13, 6.303, 10.055], [2.59, 3.968, 10.616], [0.935, 0.186, 10.65], [0.112, 4.267, 10.576], [6.028, 4.285, 10.769], [4.238, 0.104, 10.81], [4.418, 2.582, 11.464], [4.237, 5.612, 11.714], [7.234, 1.966, 11.723], [2.488, 7.932, 12.538], [-0.038, 3.811, 12.901], [5.389, 0.02, 13.032], [2.454, 2.24, 13.132], [8.168, 8.209, 13.196], [5.683, 5.832, 13.582], [2.57, 5.721, 13.559], [5.569, 2.457, 13.57], [6.914, 4.145, 14.856], [1.333, 4.072, 14.843], [4.124, 4.144, 14.746], [4.071, 6.966, 15.073], [6.897, 1.342, 15.215], [1.288, 6.933, 15.173], [4.077, 1.32, 15.188], [6.912, 6.952, 15.231], [1.289, 1.301, 15.284], [2.672, -0.054, 17.015], [2.729, 5.48, 16.906], [2.73, 2.805, 16.895], [8.254, -0.024, 17.112], [8.263, 5.494, 16.943], [8.26, 2.793, 16.941], [5.508, -0.018, 17.033], [5.444, 5.493, 16.943], [5.462, 2.805, 16.943], [1.345, 6.848, 18.83], [1.336, 4.152, 18.813], [1.346, 1.431, 18.814], [6.84, 6.862, 18.809], [6.855, 4.145, 18.794], [6.864, 1.426, 18.837], [4.072, 6.876, 18.805], [4.078, 4.13, 18.783], [4.078, 1.373, 18.75], [8.252, 5.523, 20.664], [8.298, 2.749, 20.678], [8.29, -0.029, 20.644], [5.466, 5.538, 20.686], [5.413, 2.716, 20.639], [5.428, -0.015, 20.615], [2.71, 5.542, 20.696], [2.721, 2.701, 20.675], [2.722, 0.01, 20.65]]}, "structure_relaxed_in_r2scan": {"lattice_angstrom": [[8.308, 0.0, 0.0], [0.0, 8.308, 0.0], [-4.233, 1.737, 37.475]], "species": ["Rh", "Rh", "Rh", "Rh", "Rh", "Rh", "Rh", "Rh", "Rh", "As", "As", "Rh", "Rh", "Rh", "Rh", "As", "Rh", "Rh", "Rh", "Ga", "Rh", "As", "In", "In", "In", "In", "As", "As", "As", "As", "Ga", "Ga", "Ga", "Ga", "As", "As", "As", "As", "In", "In", "In", "In", "As", "As", "As", "As", "Ga", "Ga", "Ga", "Ga", "As", "As", "As", "As", "In", "In", "In", "In", "As", "As", "As", "As", "Ga", "Ga", "Ga", "Ga", "As", "As", "As", "As", "In", "In", "In", "In", "As", "As", "As", "As", "Rh", "Ga", "Ga", "Rh", "Ga", "Ga", "Rh", "Rh", "Rh", "Rh", "As", "Rh", "In", "In", "As", "As", "As", "Rh", "Rh", "Rh", "Rh", "Rh", "Rh", "Rh", "Rh", "Rh", "Rh", "Rh", "Rh", "Rh", "Rh", "Rh", "Rh", "Rh", "Rh", "Rh", "Rh", "Rh", "Rh", "Rh", "Rh", "Rh", "Rh", "Rh", "Rh", "Rh", "Rh", "Rh", "Rh", "Rh", "Rh", "Rh", "Rh"], "cartesian_positions_angstrom": [[2.804, 7.939, -15.081], [8.308, 2.395, -15.001], [5.593, 2.391, -14.967], [2.754, 2.371, -14.992], [2.763, 5.175, -14.932], [5.6, 5.187, -14.9], [5.554, 7.953, -14.87], [8.34, 5.205, -14.908], [8.318, 7.992, -14.897], [4.152, 3.632, -13.521], [8.323, 3.77, -12.977], [7.015, 6.65, -12.92], [1.418, 6.709, -12.925], [6.946, 1.451, -12.848], [1.294, 1.533, -12.786], [3.129, 0.085, -12.839], [4.217, 6.255, -12.877], [6.131, 4.148, -12.29], [2.203, 4.214, -12.28], [5.452, 8.165, -11.878], [4.143, 1.946, -11.754], [8.358, 8.187, -11.529], [2.109, 5.959, -10.345], [6.272, 5.816, -10.293], [6.365, 2.471, -10.257], [1.951, 2.508, -10.251], [4.153, 2.079, -8.735], [4.173, 6.258, -8.702], [0.032, 6.182, -8.656], [8.311, 2.11, -8.566], [0.004, -0.047, -7.299], [8.31, 4.183, -7.208], [4.16, 0.015, -7.327], [4.145, 4.173, -7.333], [6.231, 8.309, -5.933], [6.202, 4.156, -5.911], [2.087, -0.001, -5.934], [2.101, 4.154, -5.904], [6.231, 6.231, -4.323], [6.231, 2.077, -4.323], [2.077, 6.231, -4.323], [2.077, 2.077, -4.323], [0.0, 6.231, -2.726], [8.308, 2.077, -2.726], [4.154, 6.231, -2.726], [4.154, 2.077, -2.726], [0.0, 0.0, -1.363], [8.308, 4.154, -1.363], [4.154, 0.0, -1.363], [4.154, 4.154, -1.363], [6.231, 8.308, 0.0], [6.231, 4.154, 0.0], [2.077, 0.0, 0.0], [2.077, 4.154, 0.0], [6.231, 6.231, 1.597], [6.231, 2.077, 1.597], [2.077, 6.231, 1.597], [2.077, 2.077, 1.597], [0.0, 6.231, 3.195], [8.308, 2.077, 3.195], [4.154, 6.231, 3.195], [4.154, 2.077, 3.195], [0.0, 0.0, 4.557], [8.308, 4.154, 4.557], [4.154, 0.0, 4.557], [4.154, 4.154, 4.557], [6.244, 8.302, 5.918], [6.251, 4.112, 5.958], [2.057, -0.02, 5.922], [2.057, 4.125, 5.926], [1.942, 6.197, 7.517], [6.475, 6.226, 7.515], [2.009, 2.045, 7.552], [6.3, 2.019, 7.586], [4.139, 2.0, 9.06], [4.44, 6.504, 9.319], [8.306, 2.077, 9.334], [8.004, 6.408, 9.705], [2.113, 6.284, 10.047], [2.647, 3.958, 10.549], [1.016, 0.183, 10.604], [0.149, 4.191, 10.574], [6.028, 4.315, 10.728], [4.329, 0.099, 10.799], [4.454, 2.56, 11.462], [4.236, 5.678, 11.67], [7.263, 2.006, 11.772], [2.522, 7.995, 12.526], [-0.037, 3.884, 12.904], [5.414, -0.026, 13.049], [2.446, 2.297, 13.125], [8.203, 8.242, 13.203], [5.63, 5.815, 13.587], [2.579, 5.762, 13.538], [5.563, 2.452, 13.561], [6.882, 4.14, 14.861], [1.332, 4.111, 14.857], [4.115, 4.146, 14.865], [4.066, 6.955, 15.092], [6.888, 1.346, 15.204], [1.3, 6.946, 15.175], [4.077, 1.327, 15.149], [6.893, 6.956, 15.206], [1.295, 1.322, 15.262], [2.706, -0.028, 17.019], [2.728, 5.48, 16.906], [2.722, 2.775, 16.922], [8.24, -0.024, 17.067], [8.248, 5.509, 16.93], [8.246, 2.791, 16.928], [5.478, -0.012, 17.046], [5.458, 5.502, 16.932], [5.468, 2.784, 16.943], [1.34, 6.868, 18.832], [1.327, 4.141, 18.804], [1.34, 1.409, 18.827], [6.864, 6.875, 18.837], [6.871, 4.159, 18.808], [6.851, 1.417, 18.847], [4.072, 6.881, 18.822], [4.088, 4.156, 18.787], [4.082, 1.381, 18.805], [8.255, 5.529, 20.675], [8.286, 2.721, 20.676], [8.285, -0.029, 20.666], [5.471, 5.546, 20.697], [5.435, 2.742, 20.669], [5.436, -0.023, 20.656], [2.711, 5.541, 20.695], [2.702, 2.726, 20.702], [2.712, -0.006, 20.693]]}}, {"contact_face": "(111)", "contact_strains_percent": [1.8, -4.3], "area_angstrom2": 103.5, "formula": "As54Ga25In24Rh95", "electron_barrier_eV": 0.01, "hole_barrier_eV": 0.51, "interface_energy_J_per_m2": -0.04, "rough_electron_barriers_at_the_semiconductors_upper_and_lower_faces_from_the_field_in_its_middle_eV": [-0.16, 0.17], "depth_of_the_deepest_atom_whose_bonding_differs_from_the_bulks_angstrom": 4.4, "k_mesh": [4, 2, 1], "largest_force_eV_per_angstrom": 0.034, "relaxation_settled": true, "thickest_mixed_layer_angstrom": 3.3, "contact_atoms": 95, "contact_atoms_over_3.6_angstrom_from_the_semiconductors": 34, "structure_from_the_learned_potential": {"lattice_angstrom": [[4.154, 8.308, 0.0], [-8.308, 8.308, 0.0], [-2.755, -0.338, 36.481]], "species": ["Rh", "Rh", "Rh", "Rh", "Rh", "Rh", "Rh", "Rh", "Rh", "Rh", "Rh", "Rh", "Rh", "Rh", "Rh", "Rh", "Rh", "Ga", "Rh", "As", "As", "Rh", "As", "As", "Rh", "Rh", "Rh", "Rh", "As", "As", "Rh", "Rh", "Rh", "Rh", "In", "In", "In", "In", "In", "In", "As", "As", "As", "As", "As", "As", "Ga", "Ga", "Ga", "Ga", "Ga", "Ga", "As", "As", "As", "As", "As", "As", "In", "In", "In", "In", "In", "In", "As", "As", "As", "As", "As", "As", "Ga", "Ga", "Ga", "Ga", "Ga", "Ga", "As", "As", "As", "As", "As", "As", "In", "In", "In", "In", "In", "In", "As", "As", "As", "As", "As", "As", "Ga", "Ga", "Ga", "Ga", "Ga", "Ga", "As", "As", "As", "As", "As", "As", "In", "In", "In", "In", "In", "In", "As", "As", "As", "As", "As", "Rh", "Ga", "Ga", "Rh", "As", "Rh", "Rh", "Rh", "Rh", "As", "Ga", "Ga", "Ga", "Rh", "Rh", "Rh", "Rh", "Rh", "Rh", "Rh", "Rh", "As", "Ga", "Rh", "Rh", "Rh", "As", "As", "As", "As", "Rh", "Rh", "Rh", "Rh", "Rh", "Rh", "Rh", "Rh", "Rh", "Rh", "Rh", "Rh", "Rh", "Rh", "Rh", "Rh", "Rh", "Rh", "Rh", "Rh", "Rh", "Rh", "Rh", "Rh", "Rh", "Rh", "Rh", "Rh", "Rh", "Rh", "Rh", "Rh", "Rh", "Rh", "Rh", "Rh", "Rh", "Rh", "Rh", "Rh", "Rh", "Rh", "Rh", "Rh", "Rh", "Rh", "Rh", "Rh", "Rh", "Rh", "Rh"], "cartesian_positions_angstrom": [[-2.903, 10.44, -15.126], [-2.624, 3.601, -15.115], [-0.133, 9.957, -15.071], [-6.319, 6.496, -15.018], [1.805, 5.031, -15.047], [3.45, 7.03, -15.01], [-5.564, 10.908, -15.025], [-7.28, 8.969, -14.962], [-3.607, 6.01, -14.953], [0.055, 3.093, -14.948], [2.476, 9.462, -14.935], [-0.924, 5.542, -14.896], [-4.568, 8.459, -14.914], [0.776, 7.529, -14.924], [-3.833, 12.873, -14.91], [-1.179, 12.349, -14.891], [-1.902, 8.035, -14.769], [0.926, 5.956, -12.935], [-1.607, 10.15, -12.864], [-7.48, 7.613, -12.812], [-1.045, 4.031, -12.781], [1.248, 10.744, -12.785], [-4.502, 11.674, -12.812], [-4.171, 4.537, -12.779], [-0.235, 1.529, -12.697], [-5.726, 9.523, -12.69], [-4.865, 14.092, -12.644], [-5.17, 6.816, -12.611], [-0.424, 8.156, -12.65], [-3.475, 8.583, -12.649], [-2.191, 6.358, -12.63], [1.397, 3.661, -12.508], [1.92, 8.122, -12.372], [-2.402, 12.71, -12.341], [2.082, 9.904, -10.354], [-2.079, 10.883, -10.342], [-6.388, 10.496, -10.304], [2.18, 6.387, -10.301], [-2.079, 14.295, -10.25], [-2.078, 6.22, -10.089], [-4.186, 10.421, -8.774], [-0.002, 10.406, -8.732], [-0.082, 2.053, -8.648], [0.092, 6.222, -8.659], [-4.12, 14.559, -8.617], [-4.192, 6.215, -8.585], [0.031, 12.421, -7.259], [-4.154, 8.371, -7.32], [-4.16, 12.431, -7.306], [0.012, 0.012, -7.245], [0.004, 4.14, -7.28], [-0.021, 8.345, -7.314], [-2.077, 12.45, -5.929], [-6.211, 8.319, -5.918], [2.085, 4.148, -5.925], [2.059, 8.313, -5.926], [-2.057, 4.153, -5.908], [-2.084, 8.314, -5.937], [-2.077, 10.385, -4.323], [-2.077, 14.54, -4.323], [-6.231, 10.385, -4.323], [2.077, 6.231, -4.323], [2.077, 10.385, -4.323], [-2.077, 6.231, -4.323], [0.0, 10.385, -2.726], [-4.154, 6.231, -2.726], [-4.154, 10.385, -2.726], [-4.154, 14.54, -2.726], [0.0, 2.077, -2.726], [0.0, 6.231, -2.726], [0.0, 12.462, -1.363], [-4.154, 8.308, -1.363], [-4.154, 12.462, -1.363], [0.0, 0.0, -1.363], [0.0, 4.154, -1.363], [0.0, 8.308, -1.363], [-2.077, 12.462, 0.0], [-6.231, 8.308, 0.0], [2.077, 4.154, 0.0], [2.077, 8.308, 0.0], [-2.077, 4.154, 0.0], [-2.077, 8.308, 0.0], [-2.077, 10.385, 1.597], [-2.077, 14.54, 1.597], [-6.231, 10.385, 1.597], [2.077, 6.231, 1.597], [2.077, 10.385, 1.597], [-2.077, 6.231, 1.597], [0.0, 10.385, 3.195], [-4.154, 6.231, 3.195], [-4.154, 10.385, 3.195], [-4.154, 14.54, 3.195], [0.0, 2.077, 3.195], [0.0, 6.231, 3.195], [0.0, 12.462, 4.557], [-4.154, 8.308, 4.557], [-4.154, 12.462, 4.557], [0.0, 0.0, 4.557], [0.0, 4.154, 4.557], [0.0, 8.308, 4.557], [-2.008, 12.399, 6.004], [-6.253, 8.297, 5.982], [2.037, 4.149, 5.893], [2.06, 8.337, 5.906], [-2.072, 4.116, 5.856], [-2.045, 8.316, 6.014], [-1.636, 2.081, 7.472], [1.754, 6.245, 7.428], [-2.195, 6.14, 7.511], [-6.236, 6.199, 7.579], [-6.668, 10.412, 7.543], [-1.72, 10.337, 7.729], [-4.214, 11.04, 8.518], [-0.136, 4.758, 8.961], [-3.404, 3.358, 9.205], [-4.536, 14.548, 9.232], [-4.024, 6.961, 9.652], [-0.104, 2.281, 9.66], [1.824, 9.072, 9.986], [-3.063, 9.252, 10.152], [-0.658, 9.909, 10.196], [-6.814, 8.813, 10.152], [1.378, 6.439, 10.157], [-2.16, 5.423, 10.176], [-2.23, 14.667, 10.238], [-5.137, 10.394, 10.698], [-0.797, 7.481, 10.514], [-1.047, 12.619, 11.109], [-3.83, 12.556, 10.536], [1.457, 4.007, 10.805], [3.677, 7.856, 11.087], [-2.671, 2.907, 11.542], [-1.976, 8.588, 12.434], [1.016, 8.486, 12.358], [-6.936, 9.454, 12.537], [-0.466, 6.21, 12.5], [-2.741, 11.342, 12.51], [-4.072, 6.428, 12.021], [-4.289, 9.432, 12.834], [2.099, 6.113, 12.697], [-0.106, 3.554, 12.633], [-3.755, 13.872, 12.652], [-5.542, 11.908, 12.802], [-6.234, 7.155, 12.825], [-1.043, 1.355, 12.78], [-2.405, 4.906, 12.839], [-0.464, 10.48, 12.835], [-4.631, 7.728, 14.661], [-2.715, 2.873, 14.528], [0.725, 6.777, 14.859], [-1.948, 7.248, 14.835], [1.634, 4.338, 14.948], [-1.266, 11.687, 14.866], [-7.368, 8.236, 14.939], [2.417, 8.709, 14.884], [-3.912, 12.186, 14.886], [-5.642, 10.21, 14.882], [-4.911, 14.602, 14.951], [-0.252, 9.19, 14.902], [-2.934, 9.706, 14.9], [-0.982, 4.815, 14.928], [-2.226, 14.103, 14.953], [-3.713, 5.321, 14.844], [0.004, 2.348, 14.973], [0.455, 5.292, 17.11], [-0.522, 7.704, 17.096], [-1.464, 10.165, 17.099], [-3.196, 8.202, 17.043], [-4.164, 10.656, 17.071], [-5.16, 13.096, 17.105], [2.161, 7.225, 17.116], [1.187, 9.684, 17.051], [-3.922, 3.812, 17.034], [-2.464, 12.61, 17.139], [-3.432, 15.058, 17.152], [-0.301, 0.869, 17.105], [-1.273, 3.323, 17.076], [-2.24, 5.768, 17.098], [-4.902, 6.267, 17.082], [-5.86, 8.689, 17.062], [-6.872, 11.139, 17.123], [1.927, 5.737, 19.306], [0.943, 8.18, 19.316], [0.019, 10.618, 19.263], [-1.712, 8.67, 19.269], [-2.725, 11.114, 19.272], [-3.683, 13.542, 19.328], [3.63, 7.682, 19.324], [-1.503, 1.819, 19.249], [-2.472, 4.271, 19.332], [-0.983, 13.083, 19.275], [-6.12, 7.204, 19.338], [-7.119, 9.621, 19.265], [0.237, 3.763, 19.276], [-0.776, 6.217, 19.291], [-3.443, 6.724, 19.336], [-4.408, 9.135, 19.253], [-5.408, 11.602, 19.267]]}, "structure_relaxed_in_r2scan": {"lattice_angstrom": [[4.154, 8.308, 0.0], [-8.308, 8.308, 0.0], [-2.73, -0.34, 36.487]], "species": ["Rh", "Rh", "Rh", "Rh", "Rh", "Rh", "Rh", "Rh", "Rh", "Rh", "Rh", "Rh", "Rh", "Rh", "Rh", "Rh", "Rh", "Ga", "Rh", "As", "As", "Rh", "As", "As", "Rh", "Rh", "Rh", "Rh", "As", "As", "Rh", "Rh", "Rh", "Rh", "In", "In", "In", "In", "In", "In", "As", "As", "As", "As", "As", "As", "Ga", "Ga", "Ga", "Ga", "Ga", "Ga", "As", "As", "As", "As", "As", "As", "In", "In", "In", "In", "In", "In", "As", "As", "As", "As", "As", "As", "Ga", "Ga", "Ga", "Ga", "Ga", "Ga", "As", "As", "As", "As", "As", "As", "In", "In", "In", "In", "In", "In", "As", "As", "As", "As", "As", "As", "Ga", "Ga", "Ga", "Ga", "Ga", "Ga", "As", "As", "As", "As", "As", "As", "In", "In", "In", "In", "In", "In", "As", "As", "As", "As", "As", "Rh", "Ga", "Ga", "Rh", "As", "Rh", "Rh", "Rh", "Rh", "As", "Ga", "Ga", "Ga", "Rh", "Rh", "Rh", "Rh", "Rh", "Rh", "Rh", "Rh", "As", "Ga", "Rh", "Rh", "Rh", "As", "As", "As", "As", "Rh", "Rh", "Rh", "Rh", "Rh", "Rh", "Rh", "Rh", "Rh", "Rh", "Rh", "Rh", "Rh", "Rh", "Rh", "Rh", "Rh", "Rh", "Rh", "Rh", "Rh", "Rh", "Rh", "Rh", "Rh", "Rh", "Rh", "Rh", "Rh", "Rh", "Rh", "Rh", "Rh", "Rh", "Rh", "Rh", "Rh", "Rh", "Rh", "Rh", "Rh", "Rh", "Rh", "Rh", "Rh", "Rh", "Rh", "Rh", "Rh", "Rh", "Rh"], "cartesian_positions_angstrom": [[-2.887, 10.452, -15.091], [-2.632, 3.608, -15.081], [-0.137, 9.974, -15.069], [-6.306, 6.513, -14.992], [1.818, 5.048, -15.026], [3.449, 7.046, -15.022], [-5.565, 10.929, -14.999], [-7.289, 8.984, -14.942], [-3.622, 6.028, -14.942], [0.07, 3.103, -14.926], [2.485, 9.475, -14.892], [-0.926, 5.553, -14.907], [-4.59, 8.482, -14.903], [0.783, 7.546, -14.923], [-3.839, 12.897, -14.923], [-1.193, 12.364, -14.902], [-1.898, 8.039, -14.785], [0.926, 5.984, -12.948], [-1.534, 10.164, -12.856], [-7.446, 7.634, -12.841], [-1.023, 4.023, -12.819], [1.256, 10.782, -12.745], [-4.512, 11.696, -12.822], [-4.192, 4.551, -12.823], [-0.216, 1.556, -12.666], [-5.716, 9.55, -12.678], [-4.853, 14.12, -12.709], [-5.154, 6.832, -12.599], [-0.432, 8.13, -12.62], [-3.458, 8.62, -12.692], [-2.208, 6.342, -12.646], [1.42, 3.713, -12.444], [1.928, 8.154, -12.372], [-2.414, 12.692, -12.318], [2.069, 9.902, -10.333], [-2.089, 10.87, -10.343], [-6.397, 10.505, -10.279], [2.155, 6.284, -10.355], [-2.042, 14.291, -10.248], [-2.077, 6.225, -10.097], [-4.191, 10.408, -8.744], [-0.014, 10.398, -8.707], [-0.095, 2.045, -8.616], [0.095, 6.215, -8.644], [-4.128, 14.551, -8.646], [-4.177, 6.214, -8.551], [0.03, 12.414, -7.245], [-4.163, 8.365, -7.302], [-4.157, 12.44, -7.313], [0.002, -0.014, -7.25], [-0.001, 4.143, -7.274], [-0.026, 8.333, -7.306], [-2.08, 12.451, -5.923], [-6.224, 8.315, -5.912], [2.085, 4.147, -5.925], [2.055, 8.309, -5.921], [-2.058, 4.154, -5.897], [-2.089, 8.311, -5.927], [-2.077, 10.385, -4.323], [-2.077, 14.54, -4.323], [-6.231, 10.385, -4.323], [2.077, 6.231, -4.323], [2.077, 10.385, -4.323], [-2.077, 6.231, -4.323], [0.0, 10.385, -2.726], [-4.154, 6.231, -2.726], [-4.154, 10.385, -2.726], [-4.154, 14.54, -2.726], [0.0, 2.077, -2.726], [0.0, 6.231, -2.726], [0.0, 12.462, -1.363], [-4.154, 8.308, -1.363], [-4.154, 12.462, -1.363], [0.0, 0.0, -1.363], [0.0, 4.154, -1.363], [0.0, 8.308, -1.363], [-2.077, 12.462, 0.0], [-6.231, 8.308, 0.0], [2.077, 4.154, 0.0], [2.077, 8.308, 0.0], [-2.077, 4.154, 0.0], [-2.077, 8.308, 0.0], [-2.077, 10.385, 1.597], [-2.077, 14.54, 1.597], [-6.231, 10.385, 1.597], [2.077, 6.231, 1.597], [2.077, 10.385, 1.597], [-2.077, 6.231, 1.597], [0.0, 10.385, 3.195], [-4.154, 6.231, 3.195], [-4.154, 10.385, 3.195], [-4.154, 14.54, 3.195], [0.0, 2.077, 3.195], [0.0, 6.231, 3.195], [0.0, 12.462, 4.557], [-4.154, 8.308, 4.557], [-4.154, 12.462, 4.557], [0.0, 0.0, 4.557], [0.0, 4.154, 4.557], [0.0, 8.308, 4.557], [-2.007, 12.391, 6.0], [-6.259, 8.305, 5.981], [2.038, 4.146, 5.87], [2.05, 8.336, 5.9], [-2.08, 4.131, 5.836], [-2.051, 8.283, 5.992], [-1.744, 2.099, 7.457], [1.779, 6.232, 7.41], [-2.23, 6.129, 7.533], [-6.248, 6.197, 7.593], [-6.656, 10.434, 7.548], [-1.759, 10.301, 7.702], [-4.234, 11.05, 8.519], [-0.126, 4.738, 8.905], [-3.462, 3.388, 9.235], [-4.54, 14.563, 9.247], [-4.027, 6.941, 9.702], [-0.173, 2.31, 9.581], [1.812, 9.081, 10.022], [-3.044, 9.206, 10.14], [-0.658, 9.86, 10.14], [-6.836, 8.856, 10.173], [1.376, 6.371, 10.118], [-2.116, 5.448, 10.176], [-2.242, 14.677, 10.239], [-5.086, 10.357, 10.711], [-0.736, 7.474, 10.55], [-1.091, 12.577, 11.004], [-3.894, 12.568, 10.57], [1.402, 3.934, 10.828], [3.662, 7.88, 11.098], [-2.657, 2.897, 11.53], [-1.973, 8.652, 12.453], [1.016, 8.51, 12.454], [-6.939, 9.477, 12.546], [-0.484, 6.242, 12.547], [-2.732, 11.404, 12.534], [-4.11, 6.294, 12.036], [-4.288, 9.499, 12.899], [2.104, 6.124, 12.704], [-0.125, 3.574, 12.672], [-3.731, 13.91, 12.671], [-5.51, 11.91, 12.792], [-6.192, 7.182, 12.882], [-1.027, 1.346, 12.808], [-2.386, 4.875, 12.9], [-0.459, 10.528, 12.865], [-4.596, 7.735, 14.698], [-2.695, 2.885, 14.592], [0.756, 6.79, 14.878], [-1.931, 7.256, 14.845], [1.66, 4.349, 14.948], [-1.24, 11.704, 14.89], [-7.349, 8.247, 14.949], [2.451, 8.72, 14.907], [-3.897, 12.199, 14.907], [-5.622, 10.228, 14.906], [-4.889, 14.607, 14.941], [-0.239, 9.203, 14.908], [-2.896, 9.716, 14.905], [-0.949, 4.832, 14.957], [-2.203, 14.113, 14.968], [-3.681, 5.333, 14.891], [0.028, 2.354, 14.988], [0.484, 5.308, 17.12], [-0.494, 7.723, 17.109], [-1.441, 10.181, 17.114], [-3.172, 8.212, 17.063], [-4.13, 10.669, 17.091], [-5.139, 13.112, 17.122], [2.195, 7.249, 17.119], [1.209, 9.702, 17.072], [-3.895, 3.836, 17.068], [-2.446, 12.626, 17.15], [-3.413, 15.067, 17.162], [-0.27, 0.881, 17.132], [-1.244, 3.339, 17.101], [-2.204, 5.782, 17.136], [-4.888, 6.29, 17.103], [-5.841, 8.703, 17.086], [-6.844, 11.154, 17.133], [1.958, 5.739, 19.319], [0.97, 8.189, 19.309], [0.03, 10.632, 19.285], [-1.679, 8.67, 19.283], [-2.679, 11.114, 19.29], [-3.656, 13.548, 19.341], [3.663, 7.692, 19.343], [-1.478, 1.826, 19.278], [-2.447, 4.271, 19.344], [-0.956, 13.087, 19.29], [-6.093, 7.21, 19.358], [-7.082, 9.628, 19.282], [0.269, 3.77, 19.29], [-0.74, 6.225, 19.318], [-3.42, 6.725, 19.344], [-4.38, 9.148, 19.26], [-5.374, 11.598, 19.279]]}}, {"contact_face": "(100)", "contact_strains_percent": [-2.2, -2.2], "area_angstrom2": 69.0, "formula": "As32Ga18In18Rh62", "electron_barrier_eV": 0.17, "hole_barrier_eV": 0.35, "interface_energy_J_per_m2": 0.26, "rough_electron_barriers_at_the_semiconductors_upper_and_lower_faces_from_the_field_in_its_middle_eV": [0.27, 0.07], "depth_of_the_deepest_atom_whose_bonding_differs_from_the_bulks_angstrom": 4.4, "k_mesh": [4, 4, 1], "largest_force_eV_per_angstrom": 0.105, "relaxation_settled": true, "thickest_mixed_layer_angstrom": 2.3, "contact_atoms": 62, "contact_atoms_over_3.6_angstrom_from_the_semiconductors": 29, "structure_from_the_learned_potential": {"lattice_angstrom": [[8.308, 0.0, 0.0], [0.0, 8.308, 0.0], [1.229, -0.974, 35.896]], "species": ["Rh", "Rh", "Rh", "Rh", "Rh", "Rh", "Rh", "Rh", "Rh", "Rh", "As", "As", "Ga", "Rh", "As", "Rh", "Rh", "Rh", "Rh", "Rh", "As", "In", "In", "In", "In", "In", "As", "As", "As", "As", "Ga", "Ga", "Ga", "Ga", "As", "As", "As", "As", "In", "In", "In", "In", "As", "As", "As", "As", "Ga", "Ga", "Ga", "Ga", "As", "As", "As", "As", "In", "In", "In", "In", "As", "As", "As", "As", "Ga", "Ga", "Ga", "Ga", "As", "As", "As", "As", "In", "In", "In", "In", "In", "As", "Rh", "As", "As", "Rh", "As", "Rh", "Rh", "Rh", "Rh", "Ga", "Ga", "Ga", "Ga", "Ga", "Rh", "Rh", "Rh", "Rh", "Rh", "Rh", "Rh", "Rh", "Rh", "Rh", "Rh", "Rh", "Rh", "Rh", "Rh", "Rh", "Rh", "Rh", "Rh", "Rh", "Rh", "Rh", "Rh", "Rh", "Rh", "Rh", "Rh", "Rh", "Rh", "Rh", "Rh", "Rh", "Rh", "Rh", "Rh", "Rh", "Rh", "Rh", "Rh", "Rh"], "cartesian_positions_angstrom": [[1.726, 7.267, -15.057], [2.513, 4.809, -15.018], [5.898, 3.101, -14.93], [7.524, 6.472, -14.991], [0.918, 1.491, -14.963], [6.737, 0.628, -14.925], [5.028, 5.586, -14.852], [0.056, 3.995, -14.808], [4.261, -0.194, -14.785], [3.406, 2.381, -14.542], [2.484, 0.616, -13.239], [4.14, 4.113, -13.004], [7.93, 2.285, -12.967], [0.248, 8.03, -12.94], [0.096, 5.62, -12.895], [3.095, 6.401, -12.905], [5.844, 7.064, -12.761], [5.519, 1.549, -12.677], [1.719, 3.876, -12.5], [6.46, 4.244, -12.396], [7.005, 0.195, -11.23], [3.988, 8.205, -11.018], [2.11, 5.685, -10.432], [6.251, 5.819, -10.254], [6.126, 2.705, -10.212], [1.946, 2.456, -10.304], [4.065, 2.108, -8.664], [4.137, 6.186, -8.681], [0.084, 6.193, -8.752], [8.238, 2.134, -8.651], [0.001, -0.007, -7.367], [8.345, 4.187, -7.283], [4.148, -0.016, -7.291], [4.153, 4.157, -7.212], [6.245, 8.298, -5.957], [6.263, 4.158, -5.917], [2.061, 0.001, -5.95], [2.076, 4.158, -5.892], [6.231, 6.231, -4.323], [6.231, 2.077, -4.323], [2.077, 6.231, -4.323], [2.077, 2.077, -4.323], [0.0, 6.231, -2.726], [8.308, 2.077, -2.726], [4.154, 6.231, -2.726], [4.154, 2.077, -2.726], [0.0, 0.0, -1.363], [8.308, 4.154, -1.363], [4.154, 0.0, -1.363], [4.154, 4.154, -1.363], [6.231, 8.308, 0.0], [6.231, 4.154, 0.0], [2.077, 0.0, 0.0], [2.077, 4.154, 0.0], [6.231, 6.231, 1.597], [6.231, 2.077, 1.597], [2.077, 6.231, 1.597], [2.077, 2.077, 1.597], [0.0, 6.231, 3.195], [8.308, 2.077, 3.195], [4.154, 6.231, 3.195], [4.154, 2.077, 3.195], [0.0, 0.0, 4.557], [8.308, 4.154, 4.557], [4.154, 0.0, 4.557], [4.154, 4.154, 4.557], [6.255, 8.176, 5.891], [6.25, 4.086, 5.992], [2.045, 0.042, 5.949], [2.067, 4.222, 5.893], [6.695, 1.867, 7.494], [1.829, 2.177, 7.547], [1.894, 6.278, 7.581], [6.524, 6.178, 7.637], [4.225, 1.566, 9.077], [4.273, 6.882, 9.106], [6.031, 3.817, 9.214], [3.556, 4.414, 9.32], [7.909, 0.029, 9.413], [0.102, 5.9, 9.503], [0.19, 3.374, 9.626], [3.825, 8.147, 11.121], [1.917, 4.403, 11.117], [4.607, 5.493, 11.189], [0.441, 1.452, 11.186], [1.461, 7.111, 11.256], [6.29, 0.456, 11.399], [7.006, 6.028, 11.45], [2.843, 2.12, 11.493], [5.68, 3.149, 11.491], [3.756, 3.837, 13.204], [2.966, 6.299, 13.19], [0.469, 5.443, 13.219], [7.957, 7.94, 13.175], [4.633, 1.365, 13.206], [5.441, 7.158, 13.235], [7.142, 2.155, 13.26], [2.104, 0.475, 13.261], [1.257, 2.992, 13.342], [6.272, 4.649, 13.376], [7.938, 3.818, 15.207], [5.435, 2.963, 15.174], [2.955, 2.167, 15.172], [0.472, 1.301, 15.186], [7.112, 6.35, 15.167], [4.612, 5.483, 15.195], [2.137, 4.669, 15.189], [6.274, 0.501, 15.162], [3.771, 7.969, 15.144], [1.292, 7.119, 15.156], [6.288, 4.659, 17.117], [3.797, 3.813, 17.122], [1.292, 2.966, 17.125], [7.09, 2.166, 17.134], [5.442, 7.156, 17.105], [2.967, 6.314, 17.113], [0.466, 5.486, 17.101], [4.603, 1.319, 17.117], [2.113, 0.477, 17.112], [7.912, 7.984, 17.112], [4.654, 5.477, 19.053], [2.1, 4.639, 18.989], [7.922, 3.818, 19.102], [5.436, 2.959, 19.063], [3.824, 7.981, 19.046], [1.286, 7.162, 19.031], [7.097, 6.321, 19.019], [2.95, 2.145, 19.084], [0.439, 1.329, 19.045], [6.261, 0.482, 19.134]]}, "structure_relaxed_in_r2scan": {"lattice_angstrom": [[8.308, 0.0, 0.0], [0.0, 8.308, 0.0], [1.206, -0.944, 35.949]], "species": ["Rh", "Rh", "Rh", "Rh", "Rh", "Rh", "Rh", "Rh", "Rh", "Rh", "As", "As", "Ga", "Rh", "As", "Rh", "Rh", "Rh", "Rh", "Rh", "As", "In", "In", "In", "In", "In", "As", "As", "As", "As", "Ga", "Ga", "Ga", "Ga", "As", "As", "As", "As", "In", "In", "In", "In", "As", "As", "As", "As", "Ga", "Ga", "Ga", "Ga", "As", "As", "As", "As", "In", "In", "In", "In", "As", "As", "As", "As", "Ga", "Ga", "Ga", "Ga", "As", "As", "As", "As", "In", "In", "In", "In", "In", "As", "Rh", "As", "As", "Rh", "As", "Rh", "Rh", "Rh", "Rh", "Ga", "Ga", "Ga", "Ga", "Ga", "Rh", "Rh", "Rh", "Rh", "Rh", "Rh", "Rh", "Rh", "Rh", "Rh", "Rh", "Rh", "Rh", "Rh", "Rh", "Rh", "Rh", "Rh", "Rh", "Rh", "Rh", "Rh", "Rh", "Rh", "Rh", "Rh", "Rh", "Rh", "Rh", "Rh", "Rh", "Rh", "Rh", "Rh", "Rh", "Rh", "Rh", "Rh", "Rh", "Rh"], "cartesian_positions_angstrom": [[1.735, 7.228, -15.054], [2.538, 4.786, -15.027], [5.933, 3.09, -14.941], [7.532, 6.434, -15.047], [0.923, 1.467, -15.005], [6.75, 0.617, -14.927], [5.068, 5.54, -14.846], [0.088, 3.957, -14.893], [4.288, -0.247, -14.855], [3.429, 2.33, -14.684], [2.496, 0.54, -13.361], [4.111, 4.019, -13.074], [7.921, 2.295, -13.016], [0.206, 8.016, -12.967], [0.048, 5.602, -12.958], [3.188, 6.354, -12.915], [5.848, 7.109, -12.814], [5.488, 1.573, -12.695], [1.692, 3.927, -12.475], [6.41, 4.264, -12.372], [6.988, 0.216, -11.232], [3.944, 8.241, -11.083], [2.115, 5.708, -10.444], [6.21, 5.866, -10.266], [6.128, 2.705, -10.209], [1.97, 2.456, -10.313], [4.071, 2.147, -8.627], [4.117, 6.154, -8.64], [0.074, 6.213, -8.753], [8.248, 2.132, -8.649], [-0.008, -0.006, -7.368], [8.354, 4.193, -7.293], [4.139, -0.009, -7.298], [4.157, 4.154, -7.166], [6.236, 8.297, -5.956], [6.278, 4.16, -5.906], [2.051, 0.005, -5.948], [2.07, 4.163, -5.876], [6.231, 6.231, -4.323], [6.231, 2.077, -4.323], [2.077, 6.231, -4.323], [2.077, 2.077, -4.323], [0.0, 6.231, -2.726], [8.308, 2.077, -2.726], [4.154, 6.231, -2.726], [4.154, 2.077, -2.726], [0.0, 0.0, -1.363], [8.308, 4.154, -1.363], [4.154, 0.0, -1.363], [4.154, 4.154, -1.363], [6.231, 8.308, 0.0], [6.231, 4.154, 0.0], [2.077, 0.0, 0.0], [2.077, 4.154, 0.0], [6.231, 6.231, 1.597], [6.231, 2.077, 1.597], [2.077, 6.231, 1.597], [2.077, 2.077, 1.597], [0.0, 6.231, 3.195], [8.308, 2.077, 3.195], [4.154, 6.231, 3.195], [4.154, 2.077, 3.195], [0.0, 0.0, 4.557], [8.308, 4.154, 4.557], [4.154, 0.0, 4.557], [4.154, 4.154, 4.557], [6.25, 8.2, 5.882], [6.246, 4.086, 5.956], [2.056, 0.057, 5.943], [2.071, 4.22, 5.89], [6.759, 1.902, 7.486], [1.812, 2.183, 7.564], [1.899, 6.284, 7.597], [6.506, 6.179, 7.612], [4.287, 1.558, 9.06], [4.271, 6.869, 9.12], [6.042, 3.824, 9.249], [3.582, 4.364, 9.31], [7.942, -0.013, 9.386], [0.076, 5.884, 9.492], [0.199, 3.347, 9.615], [3.835, 8.156, 11.136], [1.92, 4.418, 11.132], [4.612, 5.487, 11.192], [0.414, 1.394, 11.208], [1.446, 7.112, 11.268], [6.291, 0.453, 11.426], [7.019, 6.013, 11.471], [2.83, 2.12, 11.483], [5.667, 3.156, 11.512], [3.742, 3.837, 13.233], [2.948, 6.31, 13.19], [0.468, 5.454, 13.235], [7.944, 7.936, 13.213], [4.621, 1.366, 13.225], [5.435, 7.145, 13.227], [7.125, 2.16, 13.279], [2.097, 0.474, 13.256], [1.244, 2.981, 13.316], [6.27, 4.647, 13.375], [7.935, 3.82, 15.203], [5.436, 2.961, 15.183], [2.944, 2.164, 15.172], [0.464, 1.304, 15.19], [7.106, 6.339, 15.181], [4.598, 5.481, 15.192], [2.126, 4.662, 15.202], [6.262, 0.484, 15.163], [3.757, 7.963, 15.162], [1.289, 7.129, 15.183], [6.282, 4.656, 17.126], [3.798, 3.809, 17.144], [1.282, 2.966, 17.12], [7.079, 2.156, 17.138], [5.431, 7.152, 17.122], [2.955, 6.305, 17.119], [0.455, 5.479, 17.124], [4.596, 1.316, 17.125], [2.11, 0.486, 17.136], [7.91, 7.978, 17.117], [4.641, 5.475, 19.082], [2.098, 4.641, 19.012], [7.915, 3.802, 19.1], [5.439, 2.969, 19.088], [3.808, 7.977, 19.066], [1.278, 7.159, 19.059], [7.085, 6.316, 19.045], [2.944, 2.153, 19.087], [0.437, 1.328, 19.063], [6.267, 0.485, 19.138]]}}], "notes_on_the_results": {"notes": ["in cell 2 the two interfaces together are rich in the semiconductor's anions, as the search could choose among a face's endings and add atoms; a real contact with fewer to draw on could have another barrier", "at electron barriers under 0.17 eV the Fermi level is inside r²SCAN's own conduction band, whose electrons may hold the barrier up", "in all of its cells the two crystals have mixed, so the interface isn't abrupt: the barrier there is that of the mixed layer found, and not of the contact's own crystal and face, and the interface energy includes the heat of that reaction, as far as this thin cell and short search let it go", "the search could add or remove atoms at the chemical potentials given, as if from a reservoir, and the interface energy includes what that gained; had the two crystals been their only source, with pure elements left over or the alloy's proportions shifted, the same cells would give 0.20 J/m², or less if those elements reacted in turn", "along (001) this ordered alloy is a stack of pure planes, and the search tried only three of each face's four endings, so which parent compound's layer meets the contact, and a surplus of up to a plane, may come from that limit or from only a slight preference", "the calculated gap is 0.2 to 0.4 eV narrower than the measured one"]}, "run_times": ["structure search with the learned potential PET-MAD, 7 runs (130 to 198 atoms): 598 to 1,719 s each on 16 vCPUs (AMD EPYC, Intel Xeon).", "r²SCAN relaxation in our DFT code, 2 runs (130 to 131 atoms): 251 to 252 s each on 16 vCPUs (Intel Xeon).", "r²SCAN single point in our DFT code (131 atoms): 1,653 s on 16 vCPUs (Intel Xeon).", "r²SCAN relaxation in our DFT code (198 atoms): 296 s on 60 vCPUs (Intel Xeon).", "r²SCAN single point in our DFT code (198 atoms): 175 s on 60 vCPUs (AMD EPYC).", "r²SCAN single point in our DFT code (130 atoms): 235 s on 16 vCPUs (Intel Xeon)."]}